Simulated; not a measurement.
{"formula": "LaYPdAu", "space_group": "F-43m", "property": "Mössbauer parameters", "of": {"nucleus": "197Au"}, "method": {"name": "r²SCAN", "program": "dft", "known_error": "In our tests on ten salts, and no alloy, its splittings missed the measured ones by 0.4 mm/s on average, and by as much where they were small."}, "notes": ["The parameters are for atoms at rest. They are calculated with harder PAW data than usual. Velocities are for the γ ray of 77.3 keV.", "The line was fitted to shifts from −1.47 to +2.45 mm/s, so one outside that range may be further off.", "The values leave out spin–orbit coupling."], "values": {"sites": {"Au": {"isomer_shift_mm_per_s": null, "quadrupole_splitting_mm_per_s": 0}}}, "structure": {"cell": {"a": 7.283}, "sites": [["La", "4a", 0, 0, 0], ["Y", "4b", 0.5, 0.5, 0.5], ["Pd", "4c", 0.25, 0.25, 0.25], ["Au", "4d", 0.75, 0.75, 0.75]], "relaxed_in": "r²SCAN", "starting_structure": "a calculated one from the Alexandria database"}, "ground_state": {"method": "r²SCAN", "program": "dft", "energy_above_hull_meV_per_atom": 102, "magnetic_order": "none"}, "notes_on_the_results": {"notes": ["At Au the isomer shift comes out as +6.60 mm/s.", "By Löwdin's projections, Au's d orbitals hold 9.58 electrons. These counts move charge from anions to cations, so they compare only between sites with like neighbours, and to about 0.03 electron.", "The isomer shift is against a source in Pt, from the density at the nucleus by a straight line that is fitted to the measured shifts of 12 sites. It misses those by nearly a fifth of their range, so the shift isn't given as a value."]}, "run_times": {"this_property": ["r²SCAN single point with electric field gradients, 2 runs (4 atoms, 800 eV cutoff): 65 s (16×16×16 k-mesh) and 81 s (22×22×22 k-mesh) on 4 vCPUs.", "r²SCAN single point (4 atoms, 13×13×13 k-mesh): 7 s on 4 vCPUs (AMD EPYC).", "Together these used 10 vCPU-minutes."]}}